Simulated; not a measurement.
{"formula": "PrZr2F11", "space_group": "Ibam", "property": "infrared spectrum", "method": {"name": "r²SCAN, from the harmonic vibrations at Γ and the Born charges", "program": "our DFT code", "known_error": "In our tests of r²SCAN on 200 measured infrared and Raman lines of 41 crystals, half of the frequencies were within 1.6% and nine in ten within 7%, soft ones worst, but no intensity was compared with a measurement; none of those tests used our PAW files with 4f in the core."}, "notes": ["By symmetry, the optical modes are 10Ag + 11B1g + 9B2g + 9B3g, seen in Raman spectra alone; 9B1u + 12B2u + 12B3u, seen in infrared spectra alone; and 9Au, seen in neither.", "Only a few kinds of bond are examined in naming a mode's motion, so it may also stretch others.", "The lines are at their harmonic, transverse frequencies. Stability away from Γ wasn't calculated. Intensities are areas, averaged over directions and for a mole of the formula as it's written. A relative one has the largest as 100, and is null where symmetry forbids the line. Brackets give the direction of the field that is absorbed. Only the main shares of the kinetic energy are given.", "The remaining notes are on the crystal's structure and ground state.", "Pr is calculated as trivalent, with its 4f electrons held in the core, so their moment and levels are left out. Its PAW file is pslibrary's, regenerated with an added f projector that was set by agreement with VASP.", "Pr's filled 4f level can really lie above the anions' bands, and narrow the gap greatly.", "The gap in r²SCAN is usually too narrow, unless a real 4f level lies inside it."], "caution": "Some of these results are doubtful; see the notes after them.", "structure": {"cell": {"a": 7.801, "b": 10.098, "c": 11.017}, "sites": [["Pr", "4a", 0, 0, 0.25], ["Zr", "8j", 0.1329, 0.3193, 0], ["F", "4d", 0.5, 0, 0], ["F", "8j", 0.13, 0.7193, 0], ["F", "16k", 0.1028, 0.1858, 0.1365], ["F", "16k", 0.2353, 0.0766, 0.3714]], "relaxed_in": "r²SCAN", "starting_structure": "a measured one from the Crystallography Open Database"}, "values": {"infrared_active_lines": 33, "strongest_line_cm-1": 473, "its_intensity_km_per_mol": 1410, "total_intensity_km_per_mol": 6169, "highest_polar_longitudinal_frequency_cm-1": 648, "lines": [{"frequency_cm-1": 32, "symmetry": "B3g", "relative_intensity": null, "raman_active": true, "kinetic_energy": "F 94%"}, {"frequency_cm-1": 52, "symmetry": "B1u (∥ c)", "relative_intensity": 0, "raman_active": false, "kinetic_energy": "F 100%"}, {"frequency_cm-1": 53, "symmetry": "B2g", "relative_intensity": null, "raman_active": true, "kinetic_energy": "F 44%, Zr 35%, Pr 21%"}, {"frequency_cm-1": 73, "symmetry": "B1u (∥ c)", "relative_intensity": 0, "raman_active": false, "kinetic_energy": "F 98%"}, {"frequency_cm-1": 85, "symmetry": "Au", "relative_intensity": null, "raman_active": false, "kinetic_energy": "F 89%"}, {"frequency_cm-1": 93, "symmetry": "B2u (∥ b)", "relative_intensity": 0, "raman_active": false, "kinetic_energy": "F 88%"}, {"frequency_cm-1": 98, "symmetry": "B3g", "relative_intensity": null, "raman_active": true, "kinetic_energy": "Pr 50%, F 27%, Zr 23%"}, {"frequency_cm-1": 99, "symmetry": "Ag", "relative_intensity": null, "raman_active": true, "kinetic_energy": "F 94%"}, {"frequency_cm-1": 101, "symmetry": "B3u (∥ a)", "relative_intensity": 0, "raman_active": false, "kinetic_energy": "F 99%"}, {"frequency_cm-1": 102, "symmetry": "B3g", "relative_intensity": null, "raman_active": true, "kinetic_energy": "F 90%"}, {"frequency_cm-1": 106, "symmetry": "B2g", "relative_intensity": null, "raman_active": true, "kinetic_energy": "F 96%"}, {"frequency_cm-1": 106, "symmetry": "B1g", "relative_intensity": null, "raman_active": true, "kinetic_energy": "Pr 71%, Zr 20%"}, {"frequency_cm-1": 109, "symmetry": "Au", "relative_intensity": null, "raman_active": false, "kinetic_energy": "F 86%"}, {"frequency_cm-1": 114, "symmetry": "Au", "relative_intensity": null, "raman_active": false, "kinetic_energy": "F 94%"}, {"frequency_cm-1": 118, "symmetry": "Ag", "relative_intensity": null, "raman_active": true, "kinetic_energy": "F 70%, Zr 30%"}, {"frequency_cm-1": 126, "symmetry": "B3u (∥ a)", "relative_intensity": 0, "raman_active": false, "kinetic_energy": "F 43%, Zr 37%, Pr 19%"}, {"frequency_cm-1": 130, "symmetry": "B2g", "relative_intensity": null, "raman_active": true, "kinetic_energy": "F 50%, Pr 50%"}, {"frequency_cm-1": 134, "symmetry": "B3g", "relative_intensity": null, "raman_active": true, "kinetic_energy": "F 71%, Zr 17%"}, {"frequency_cm-1": 142, "symmetry": "B1g", "relative_intensity": null, "raman_active": true, "kinetic_energy": "F 96%"}, {"frequency_cm-1": 145, "symmetry": "B1u (∥ c)", "relative_intensity": 19, "raman_active": false, "kinetic_energy": "Pr 58%, F 41%"}, {"frequency_cm-1": 150, "symmetry": "Au", "relative_intensity": null, "raman_active": false, "kinetic_energy": "F 98%"}, {"frequency_cm-1": 163, "symmetry": "B3u (∥ a)", "relative_intensity": 3, "raman_active": false, "kinetic_energy": "F 69%, Pr 23%"}, {"frequency_cm-1": 169, "symmetry": "B2u (∥ b)", "relative_intensity": 22, "raman_active": false, "kinetic_energy": "F 50%, Pr 44%"}, {"frequency_cm-1": 172, "symmetry": "B1g", "relative_intensity": null, "raman_active": true, "kinetic_energy": "F 72%, Zr 18%"}, {"frequency_cm-1": 177, "symmetry": "B2g", "relative_intensity": null, "raman_active": true, "kinetic_energy": "F 91%"}, {"frequency_cm-1": 184, "symmetry": "B1g", "relative_intensity": null, "raman_active": true, "kinetic_energy": "F 95%"}, {"frequency_cm-1": 184, "symmetry": "B2u (∥ b)", "relative_intensity": 0, "raman_active": false, "kinetic_energy": "F 94%"}, {"frequency_cm-1": 189, "symmetry": "Ag", "relative_intensity": null, "raman_active": true, "kinetic_energy": "F 83%, Zr 17%"}, {"frequency_cm-1": 194, "symmetry": "B1u (∥ c)", "relative_intensity": 0, "raman_active": false, "kinetic_energy": "F 94%"}, {"frequency_cm-1": 196, "symmetry": "B3u (∥ a)", "relative_intensity": 20, "raman_active": false, "kinetic_energy": "F 84%, Zr 15%"}, {"frequency_cm-1": 203, "symmetry": "Ag", "relative_intensity": null, "raman_active": true, "kinetic_energy": "Zr 52%, F 48%"}, {"frequency_cm-1": 206, "symmetry": "Au", "relative_intensity": null, "raman_active": false, "kinetic_energy": "F 87%"}, {"frequency_cm-1": 210, "symmetry": "B3u (∥ a)", "relative_intensity": 13, "raman_active": false, "kinetic_energy": "F 64%, Zr 30%"}, {"frequency_cm-1": 212, "symmetry": "B2u (∥ b)", "relative_intensity": 5, "raman_active": false, "kinetic_energy": "F 96%"}, {"frequency_cm-1": 215, "symmetry": "B3g", "relative_intensity": null, "raman_active": true, "kinetic_energy": "F 95%"}, {"frequency_cm-1": 218, "symmetry": "B1g", "relative_intensity": null, "raman_active": true, "kinetic_energy": "F 90%"}, {"frequency_cm-1": 226, "symmetry": "B2u (∥ b)", "relative_intensity": 9, "raman_active": false, "kinetic_energy": "F 75%, Zr 20%"}, {"frequency_cm-1": 227, "symmetry": "B2g", "relative_intensity": null, "raman_active": true, "kinetic_energy": "F 92%"}, {"frequency_cm-1": 230, "symmetry": "B3u (∥ a)", "relative_intensity": 24, "raman_active": false, "kinetic_energy": "F 51%, Zr 30%, Pr 19%"}, {"frequency_cm-1": 233, "symmetry": "B1u (∥ c)", "relative_intensity": 0, "raman_active": false, "kinetic_energy": "F 99%"}, {"frequency_cm-1": 252, "symmetry": "B2g", "relative_intensity": null, "raman_active": true, "kinetic_energy": "F 96%"}, {"frequency_cm-1": 254, "symmetry": "Ag", "relative_intensity": null, "raman_active": true, "kinetic_energy": "F 92%"}, {"frequency_cm-1": 259, "symmetry": "B1u (∥ c)", "relative_intensity": 2, "raman_active": false, "kinetic_energy": "F 99%"}, {"frequency_cm-1": 261, "symmetry": "B2u (∥ b)", "relative_intensity": 6, "raman_active": false, "kinetic_energy": "F 48%, Zr 37%"}, {"frequency_cm-1": 266, "symmetry": "B3g", "relative_intensity": null, "raman_active": true, "kinetic_energy": "F 50%, Zr 28%, Pr 23%"}, {"frequency_cm-1": 267, "symmetry": "Au", "relative_intensity": null, "raman_active": false, "kinetic_energy": "F 70%, Zr 30%"}, {"frequency_cm-1": 277, "symmetry": "B1g", "relative_intensity": null, "raman_active": true, "kinetic_energy": "F 62%, Zr 26%"}, {"frequency_cm-1": 277, "symmetry": "Ag", "relative_intensity": null, "raman_active": true, "kinetic_energy": "Zr 58%, F 42%"}, {"frequency_cm-1": 288, "symmetry": "B3u (∥ a)", "relative_intensity": 2, "raman_active": false, "kinetic_energy": "F 89%"}, {"frequency_cm-1": 291, "symmetry": "B1u (∥ c)", "relative_intensity": 2, "raman_active": false, "kinetic_energy": "F 52%, Zr 37%"}, {"frequency_cm-1": 310, "symmetry": "B2u (∥ b)", "relative_intensity": 0, "raman_active": false, "kinetic_energy": "F 64%, Zr 35%"}, {"frequency_cm-1": 312, "symmetry": "B2g", "relative_intensity": null, "raman_active": true, "kinetic_energy": "F 59%, Zr 25%, Pr 16%"}, {"frequency_cm-1": 315, "symmetry": "B1g", "relative_intensity": null, "raman_active": true, "kinetic_energy": "F 74%, Zr 23%"}, {"frequency_cm-1": 323, "symmetry": "Ag", "relative_intensity": null, "raman_active": true, "kinetic_energy": "F 100%"}, {"frequency_cm-1": 323, "symmetry": "B3g", "relative_intensity": null, "raman_active": true, "kinetic_energy": "F 96%"}, {"frequency_cm-1": 325, "symmetry": "Au", "relative_intensity": null, "raman_active": false, "kinetic_energy": "F 100%"}, {"frequency_cm-1": 351, "symmetry": "B3u (∥ a)", "relative_intensity": 0, "raman_active": false, "kinetic_energy": "F 93%"}, {"frequency_cm-1": 356, "symmetry": "B2u (∥ b)", "relative_intensity": 4, "raman_active": false, "kinetic_energy": "F 83%, Zr 17%"}, {"frequency_cm-1": 359, "symmetry": "B1g", "relative_intensity": null, "raman_active": true, "kinetic_energy": "Zr 55%, F 45%"}, {"frequency_cm-1": 401, "symmetry": "B2u (∥ b)", "relative_intensity": 0, "raman_active": false, "kinetic_energy": "F 90%", "motion": "stretches Zr–F"}, {"frequency_cm-1": 417, "symmetry": "B3u (∥ a)", "relative_intensity": 3, "raman_active": false, "kinetic_energy": "F 99%", "motion": "stretches Zr–F"}, {"frequency_cm-1": 432, "symmetry": "B1g", "relative_intensity": null, "raman_active": true, "kinetic_energy": "F 87%", "motion": "stretches Zr–F"}, {"frequency_cm-1": 434, "symmetry": "Ag", "relative_intensity": null, "raman_active": true, "kinetic_energy": "F 82%, Zr 18%", "motion": "stretches Zr–F"}, {"frequency_cm-1": 434, "symmetry": "B1u (∥ c)", "relative_intensity": 14, "raman_active": false, "kinetic_energy": "F 97%", "motion": "stretches Zr–F"}, {"frequency_cm-1": 440, "symmetry": "B3g", "relative_intensity": null, "raman_active": true, "kinetic_energy": "F 99%", "motion": "stretches Zr–F"}, {"frequency_cm-1": 445, "symmetry": "B2g", "relative_intensity": null, "raman_active": true, "kinetic_energy": "F 96%", "motion": "stretches Zr–F"}, {"frequency_cm-1": 452, "symmetry": "Au", "relative_intensity": null, "raman_active": false, "kinetic_energy": "F 77%, Zr 23%", "motion": "stretches Zr–F"}, {"frequency_cm-1": 456, "symmetry": "B1g", "relative_intensity": null, "raman_active": true, "kinetic_energy": "F 75%, Zr 25%", "motion": "stretches Zr–F"}, {"frequency_cm-1": 461, "symmetry": "B1u (∥ c)", "relative_intensity": 91, "raman_active": false, "kinetic_energy": "F 80%, Zr 20%", "motion": "stretches Zr–F"}, {"frequency_cm-1": 465, "symmetry": "B2u (∥ b)", "relative_intensity": 6, "raman_active": false, "kinetic_energy": "F 87%", "motion": "stretches Zr–F"}, {"frequency_cm-1": 466, "symmetry": "Ag", "relative_intensity": null, "raman_active": true, "kinetic_energy": "F 90%", "motion": "stretches Zr–F"}, {"frequency_cm-1": 472, "symmetry": "B3u (∥ a)", "relative_intensity": 22, "raman_active": false, "kinetic_energy": "F 80%, Zr 20%", "motion": "stretches Zr–F"}, {"frequency_cm-1": 473, "symmetry": "B2u (∥ b)", "relative_intensity": 100, "raman_active": false, "kinetic_energy": "F 85%", "motion": "stretches Zr–F"}, {"frequency_cm-1": 474, "symmetry": "B3g", "relative_intensity": null, "raman_active": true, "kinetic_energy": "F 78%, Zr 22%", "motion": "stretches Zr–F"}, {"frequency_cm-1": 476, "symmetry": "B2g", "relative_intensity": null, "raman_active": true, "kinetic_energy": "F 78%, Zr 22%", "motion": "stretches Zr–F"}, {"frequency_cm-1": 488, "symmetry": "B3u (∥ a)", "relative_intensity": 67, "raman_active": false, "kinetic_energy": "F 92%", "motion": "stretches Zr–F"}, {"frequency_cm-1": 561, "symmetry": "Au", "relative_intensity": null, "raman_active": false, "kinetic_energy": "F 100%", "motion": "stretches Zr–F"}, {"frequency_cm-1": 600, "symmetry": "B3u (∥ a)", "relative_intensity": 0, "raman_active": false, "kinetic_energy": "F 98%", "motion": "stretches Zr–F"}, {"frequency_cm-1": 607, "symmetry": "Ag", "relative_intensity": null, "raman_active": true, "kinetic_energy": "F 98%", "motion": "stretches Zr–F"}, {"frequency_cm-1": 628, "symmetry": "B1g", "relative_intensity": null, "raman_active": true, "kinetic_energy": "F 97%", "motion": "stretches Zr–F"}, {"frequency_cm-1": 646, "symmetry": "B2u (∥ b)", "relative_intensity": 0, "raman_active": false, "kinetic_energy": "F 100%", "motion": "stretches Zr–F"}]}, "ground_state": {"method": "r²SCAN", "program": "our DFT code", "energy_above_hull_meV_per_atom": 10, "magnetic_order_without_4f_moments": "none"}, "notes_on_the_results": {"notes": ["The second strongest line, at 461 cm⁻¹, is 91% as strong as the strongest, so a small error could make them change places.", "The Born charges, as means over directions and each element's atoms, are 4.23 for Pr, 4.97 for Zr and −1.29 for F. A line's dipole needn't follow from the mean Born charges, since their principal values run from −2.86 to −0.50 for F."]}, "run_times": {"this_property": ["Our DFT code, r²SCAN DFPT Γ-point phonons, permittivity and Born charges with their ground state (28 atoms, 3×3×3 k-mesh): 12 min on 16 vCPUs (AMD EPYC)."]}}